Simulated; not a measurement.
{"formula": "Sr2In17", "space_group": "R-3m", "property": "optical response and colour of a metal", "method": {"name": "r²SCAN", "program": "dft", "known_error": "In our tests on 21 metals, its reflectance near 633 nm missed the measured one by 4 percentage points in the median, but by 19 to 28 in copper, TiN and AuAl₂, and in an earlier test by 38 in VN."}, "notes": ["The spectrum is that of independent particles, without local fields or spin–orbit coupling. The free electrons' damping isn't calculated, but taken as 0.1 eV. The transitions between bands are smeared by 0.1 eV, and their lifetimes, which would smooth peaks and dips, are left out.", "A reflectance is a flat surface's at normal incidence, and the colour is that of its mirror reflection in daylight. They and ε are means over polarisations. The film is free-standing and has that mean ε, and the sunlight is AM1.5G. The sphere is far smaller than the wavelength, and a value for a range is a mean over photon energy.", "The lowest plasmon is taken as the first energy at which ε₁ rises through zero with an ε₂ under 2, or under 5 if that zero is sharp. The strongest peak of energy loss can lie far higher. Over 8 eV ε₁ often grazes zero, so the plasmon can be many eV wide, and another zero could have counted. Its energy hasn't been tested against measurement."], "caution": "The crystal's structure or ground state is in some doubt; see the notes after the results.", "values": {"unscreened_plasma_energy_of_free_electrons_eV": 4.42, "polarisation_of_plasmon_and_onset": "none, as they are those of the mean ε", "lowest_plasmon_eV": 11.08, "interband_onset_eV": null, "reflectance_percent": {"450 nm": 79, "550 nm": 81, "633 nm": 81, "650 nm": 81}, "permittivity_at_633_nm": {"ε1": -27, "ε2": 20}, "interband_ε2": {"0.5 eV": 187, "0.75 eV": 124, "1 eV": 76, "1.25 eV": 51, "1.5 eV": 36, "2 eV": 19, "3 eV": 7.7, "5 eV": 2.3}, "plasmonic_quality_−ε1/ε2_at_633_nm": 1.3, "colour_CIELAB": {"L*": 92, "a*": 0, "b*": 2, "C*": 2}, "sunlight_absorbed_by_an_opaque_piece_percent": 18, "daylight_through_a_10_nm_film_percent": 18, "width_of_hyperbolic_range_eV": 0.0, "absorption_of_a_small_sphere_in_water_um2_per_um3": {"400 to 700 nm": 9.0, "700 to 1350 nm": 1.8}, "mean_interband_ε2_from_800_to_2500_nm": 86}, "structure": {"cell": {"a": 9.614, "c": 19.732}, "sites": [["Sr", "6c", 0, 0, 0.2832], ["In", "6c", 0, 0, 0.1018], ["In", "9d", 0.5, 0, 0.5], ["In", "18f", 0.2963, 0, 0], ["In", "18h", 0.1208, 0.8792, 0.4438]], "relaxed_in": "r²SCAN", "starting_structure": "a calculated one from the Alexandria database"}, "ground_state": {"method": "r²SCAN", "program": "dft", "energy_above_hull_meV_per_atom": 40, "magnetic_order": "none"}, "notes_on_the_results": {"notes": ["The free electrons' plasma energy is 4.42 eV (4.4 across c and 4.5 along c). With the transitions between bands, the lowest plasmon lies at 11.08 eV, where the mean ε₁ rises through zero and ε₂, with the free electrons' part, is 0.18.", "The mean ε₂ of the transitions between bands is already over 1 at 0.3 eV, the lowest energy that is looked at, so no onset is given. A clear window, in which it stays under 1 just above the plasmon, is looked for only where the plasmon lies under 5 eV.", "The absorption of a small sphere of it in water has no strong, clear peak between 0.5 and 5 eV, but rises to 162 μm² per μm³ by 5 eV. The sphere's plasmon needs ε₁ near −3.5 and a small ε₂.", "The remaining notes are on the crystal's structure and ground state.", "The crystal's relaxation moved far from the starting structure."]}, "run_times": {"this_property": ["r²SCAN single point with independent-particle optics (19 atoms, 5×5×5 k-mesh, 276 bands, k·p interpolation between the k-points): 75 s on 16 vCPUs (Intel Xeon)."]}}